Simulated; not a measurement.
{"formula": "Ti2Pd2InGa", "space_group": "P-6m2", "property": "plasma frequency and Fermi velocity", "method": {"name": "r²SCAN", "program": "The DFT code and BoltzTraP2 26.3.1", "known_error": "In our tests on 28 metals, its plasma frequencies missed the measured ones by 13% in the median and were mostly too high, most of all in the magnets Fe and FeSn, at 1.7 and 2.6 times the measured."}, "notes": ["BoltzTraP2 interpolated the bands from 188 irreducible k-points. The sums over the Fermi surface are at 300 K, without spin–orbit coupling, averaged over magnetic domains. The plasma frequency is Drude's, unscreened. All electrons are taken to have one mean free path λ, which isn't calculated. Correlations that make electrons heavier are left out.", "These are the figures of the magnetic order that is given, and can change much with that order."], "caution": "The crystal's structure or ground state is in some doubt; see the notes after the results.", "structure": {"cell": {"a": 4.501, "c": 5.595}, "sites": [["Ti", "2g", 0, 0, 0.2368], ["Pd", "1c", "1/3", "2/3", 0], ["Pd", "1f", "2/3", "1/3", 0.5], ["In", "1d", "1/3", "2/3", 0.5], ["Ga", "1e", "2/3", "1/3", 0]], "relaxed_in": "r²SCAN", "starting_structure": "a calculated one from the Open Quantum Materials Database"}, "values": {"plasma_frequency_eV": 2.64, "rms_fermi_velocity_1e5_m_per_s": 2.75, "resistivity_times_mean_free_path_1e-16_ohm_m2": 21.2, "lowest_plasma_frequency_eV": 2.61, "highest_plasma_frequency_eV": 2.66, "resistivity_times_mean_free_path_along_best_axis_1e-16_ohm_m2": 20.1, "resistivity_times_mean_free_path_along_worst_axis_1e-16_ohm_m2": 21.8}, "ground_state": {"method": "r²SCAN", "program": "dft", "energy_above_hull_meV_per_atom": 39, "magnetic_order": "antiferromagnetic"}, "notes_on_the_results": {"notes": ["The plasma frequency is 2.66 eV in the ab plane and 2.61 along c, with a root mean square of 2.64. On their own k-mesh, these sums have 0.58 states per eV and atom at the Fermi level.", "The resistivity times λ is 21.8 × 10⁻¹⁶ Ω m² in the ab plane and 20.1 along c, with a harmonic mean of 21.2.", "The remaining notes are on the crystal's structure and ground state.", "Only some starts reach its moments, and DFT often gives such a metal moments that the real one lacks, so this one's may not be real."]}, "run_times": {"this_property": ["r²SCAN single point with band energies, 3 runs (12 atoms, 540 k-points, spin-polarised): from 41 s (bands at 78 k-points) to 74 s (bands at 320 k-points) on 16 vCPUs (AMD EPYC), summing to 2.7 min.", "BoltzTraP2, band interpolation and Boltzmann transport, 2 runs (12 atoms): 6 s (18 bands, 188 irreducible k-points) and 9 s (16 bands, 78 irreducible k-points) on 4 vCPUs (Intel Xeon).", "Together these used 44 vCPU-minutes."]}}